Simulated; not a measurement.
{"step": "Al(CH3CH(CH2)CH3)2* + ScI3* → Al(CH3CH(CH2)CH3)2I* + ScI2*", "abbreviations": {"CH3CH(CH2)CH3": "isobutyl, C4H9"}, "face": "Al₃Sc(111)", "about": "Part of a network of reactions for the thermal atomic layer deposition of Al3Sc on itself. The slab was cut from the crystal at rev-vdW-DF2's lattice (a = 4.094 Å), and is 7.3 Å thick, with its lowest 50% of atoms held and Al and Sc outermost. In rev-vdW-DF2 it had the lowest surface energy of 9 endings of 5 low-index faces that aren't polar, each in its smallest cell, at chemical potentials midway between those of the film's equilibria with its two neighbouring solids. In rev-vdW-DF2's tests of this slab with Cl, CO and an adatom, a finer k-mesh than the energies' moved an energy of adsorption by up to 0.03 eV (2.3%), a wider cell (where the site was the same) by 0.04 eV (2.8%), and more held layers by 0.11 eV (7.6%), where the percentages are of those energies' mean size.", "method": "Plane-wave PAW DFT in our DFT code. rev-vdW-DF2 made the structures and vibrations, from starts that learned potentials proposed, and r²SCAN+rVV10, optB88-vdW and RPBE are single points on those structures. optB88-vdW is close kin to rev-vdW-DF2, so their agreement shows little, and RPBE has no dispersion, so it binds large fragments too weakly. A star marks what is adsorbed. Each fragment is alone in its cell on a clean face, where a film that grows is crowded and rough. Energies are electronic, with no zero-point energy unless they say so. The slab is Al84Sc28, with its lowest 56 atoms held, in a cell of 2.03 nm² by 27.5 Å, with a dipole correction. Its k-mesh is 2×2 shifted for structures and 2×2 shifted for energies, which are extrapolated from a Gaussian smearing of 0.2 eV. Each energy had a search for lower electronic states. rev-vdW-DF2's also tested for a magnet, and the other methods have spin only where it found one. Wavenumbers are with the slab held still, so by the reduced mass the stretch of a bond to one of its atoms is too low, by up to about half where that atom is much the lighter. Reactants and products are each at their lowest found, and apart, from runs that aren't among those timed here. For a metal complex that any cycle doses, a whole silane, H2, O2, O3 and N2O, that is only among the forms in which it lands from the gas. Atoms count as bonded within 1.22 times the sum of their covalent radii plus 0.1 Å, and hollows of different stacking aren't told apart.", "search": "The learned potential PET-MAD began 18 scans and 40 guesses with the bonds half made, and refined the lowest, which it also tried at 24 other places. Another learned potential climbed from 32 copies of the lowest tops. DFT tried 3 of the lowest paths, and a lower one may exist. Moves between sites and conformers are taken to be faster than the step. One calculator jumped between all these structures, which is the likely cause of any warning on its trajectory's energy.", "known_errors": ["Against 15 barriers of small molecules on Ru, Rh, Ir and NiAl, derived from measurements (three are those of functionals that match molecular beams, one of them RPBE), the mean absolute error was 0.41 eV (46% of the mean size) in rev-vdW-DF2, 0.50 (55%) in r²SCAN+rVV10, 0.35 (39%) in optB88-vdW and 0.16 (18%) in RPBE. On average rev-vdW-DF2 put the 7 from the gas 0.56 eV (77%) too low, the 5 splittings on the surface 0.29 eV (31%) too low and the 3 recombinations 0.28 eV (22%) too high. In rev-vdW-DF2, 29 differences between them of over 0.2 eV (0.87 on average) were 58% off, and 86% had the right sign. So rev-vdW-DF2 missed our pass mark (0.2 eV and 25%, with differences under 50% off and 85% right in sign). RPBE met it. Trends between faces are barely tested. No measured case had a halogen, a precursor or a large ligand, or was on Mo or a silicide.", "In all 26 whole reactions that were checked against tabulated enthalpies (of metal halides, carbonyls and RuO₄), all four methods put the way from the gaseous precursor to the film too far uphill, by a mean 1.6 to 1.9 eV a molecule (47% to 57% of the mean size). Their spread doesn't show this error, and how it's shared among the steps is unknown.", "A random 162 steps were searched again on PET-MAD alone, about three times as hard and from another seed. In rev-vdW-DF2 its top was over 0.1 eV lower (about 14% of a typical barrier) in 24, and that much higher in 11. Only 10 of the lower ones were converged saddles that lead to the products, and those were at most 0.5 eV lower.", "As a test of the program alone, VASP made r²SCAN+rVV10 single points on the same structures for 1099 steps of smaller fragments without spin. Its barriers differed from our DFT code's by a mean 0.004 eV (0.6% of their mean size), and by at most 0.03."], "outcome": "The top is a saddle that was converged on DFT's forces, with a negative curvature along its mode. DFT relaxations from its two sides gave the structures before and after it. Those could stop at 0.05 eV/Å, so either may be a shelf and no true minimum.", "top_above_the_reactants_eV": {"r²SCAN+rVV10": 1.46, "optB88-vdW": 1.4, "RPBE": 1.55}, "reaction_energy_eV": {"rev-vdW-DF2": 0.84, "r²SCAN+rVV10": 0.85, "optB88-vdW": 0.89, "RPBE": 0.95, "range": "0.11 eV, 12% of their mean size (0.05 eV without RPBE)", "signs": "agree"}, "rates": {"about": "By transition-state theory, at kT/h over the highest in free energy of the top and the two sides, with no tunnelling, diffusion or count of equivalent paths. Where two fragments meet, a constant is per site, and is to be multiplied by both coverages. The adsorbate's atoms vibrate harmonically on a rigid slab, with imaginary modes and those under 50 cm⁻¹ raised to that, which understates the entropy of what is loosely bound.", "°C": [200, 300, 400], "forward": {"rev-vdW-DF2_zero_point_change_to_the_top_eV": -0.01, "rev-vdW-DF2_prefactor_over_the_top_at_300_°C_per_s": "3.4e+12", "log10_rate_constant_per_s": {"rev-vdW-DF2": [-2.2, 0.4, 2.2], "r²SCAN+rVV10": [-2.9, -0.2, 1.7], "optB88-vdW": [-2.3, 0.3, 2.2], "RPBE": [-3.9, -1.0, 1.0], "range": [1.7, 1.4, 1.2], "range_without_RPBE": [0.7, 0.6, 0.5]}}, "backward": {"rev-vdW-DF2_zero_point_change_to_the_top_eV": -0.01, "rev-vdW-DF2_prefactor_over_the_top_at_300_°C_per_s": "5.0e+12", "log10_rate_constant_per_s": {"rev-vdW-DF2": [6.9, 7.9, 8.7], "r²SCAN+rVV10": [6.3, 7.5, 8.2], "optB88-vdW": [7.4, 8.3, 9.0], "RPBE": [6.4, 7.5, 8.3], "range": [1.1, 0.8, 0.8], "range_without_RPBE": [1.1, 0.8, 0.8]}}}, "in_rev-vdW-DF2": {"apart": {"Al(CH3CH(CH2)CH3)2*": "Al to 2 Al and 1 Sc; C to 1 Sc; H to 1 Sc", "ScI3*": "Sc to 3 Al; I to 1 Sc (×3)", "Al(CH3CH(CH2)CH3)2I*": "Al to 2 Al and 1 Sc; H to 1 Sc; I to 1 Al and 1 Sc", "ScI2*": "Sc to 3 Al; I to 1 Sc (×2)"}, "along_the_path": {"before": {"eV_against_the_top_on_the_structures_mesh": -1.41, "parting_Sc28–I31_Å": 2.85, "forming_Al1–I31_Å": 6.39, "bonded": "Al to 2 Al and 1 Sc; C to 1 Sc; H to 1 Sc; Sc to 3 Al; I to 1 Sc (×3)"}, "top": {"eV_against_the_top_on_the_structures_mesh": 0.0, "parting_Sc28–I31_Å": 6.18, "forming_Al1–I31_Å": 3.05, "bonded": "Al to 1 Al and 1 Sc; H to 1 Sc; Sc to 1 Al and 2 Sc; I to 1 Sc (×2); I to 1 Al and 1 Sc"}, "after": {"eV_against_the_top_on_the_structures_mesh": -0.5, "parting_Sc28–I31_Å": 7.44, "forming_Al1–I31_Å": 2.99, "bonded": "Al to 1 Al and 1 Sc; H to 1 Sc; Sc to 3 Al; I to 1 Sc (×2); I to 2 Al and 1 Sc"}}, "at_the_top": {"bonds_to_the_slab_Å": {"Al1–Al(s)": [2.63], "Al1–Sc(s)": [3.07], "H4–Sc(s)": [2.24], "Sc28–Al(s)": [2.59], "Sc28–Sc(s)": [3.55, 3.63], "I29–Sc(s)": [3.09], "I30–Sc(s)": [3.08], "I31–Sc(s)": [3.04], "I31–Al(s)": [3.04]}, "own_bonds_Å": {"Al1–C2": 2.02, "C2–C5": 1.55, "C5–C7": 1.53, "C5–C11": 1.53, "Al1–C15": 2.01, "C15–C18": 1.54, "C18–C20": 1.53, "C18–C24": 1.53, "Sc28–I29": 2.79, "Sc28–I30": 2.79, "Al1–I31": 3.05}, "bader_charge_e": "not given, as its basins were doubtful", "work_function_eV": {"clean": 4.43, "with_it": 4.19}, "d_band_centre_of_the_bonded_atoms_when_clean_eV": 1.96, "largest_move_of_a_slab_atom_Å": 0.43, "wavenumbers_cm-1": "85i 25 26 27 31 39 46 51 57 59 61 62 68 85 98 101 105 112 122 141 162 192 219 225 231 240 244 269 273 330 342 366 376 403 472 520 579 613 651 794 798 889 915 922 933 940 958 988 1011 1026 1060 1135 1156 1169 1171 1195 1216 1287 1292 1296 1317 1321 1330 1348 1357 1362 1384 1412 1417 1425 1431 1436 1445 1445 1454 2693 2802 2855 2858 2870 2895 2900 2911 2918 2926 2936 2963 2980 2988 3000 3005 3007 3008", "structure_Å": "Al1 0.00 0.00 2.30; C2 1.50 -1.25 2.83; H3 0.99 -2.18 3.15; H4 2.20 -1.64 2.04; C5 2.41 -0.75 3.98; H6 1.78 -0.61 4.87; C7 3.46 -1.83 4.31; H8 4.08 -2.02 3.42; H9 2.99 -2.79 4.58; H10 4.12 -1.51 5.14; C11 3.11 0.57 3.67; H12 2.40 1.38 3.45; H13 3.77 0.46 2.79; H14 3.74 0.89 4.51; C15 -0.33 1.50 3.59; H16 0.26 2.30 3.09; H17 0.25 1.23 4.49; C18 -1.67 2.10 4.05; H19 -1.43 3.04 4.59; C20 -2.60 2.50 2.90; H21 -3.52 2.97 3.27; H22 -2.90 1.60 2.31; H23 -2.09 3.24 2.24; C24 -2.40 1.20 5.04; H25 -3.30 1.69 5.44; H26 -2.73 0.26 4.57; H27 -1.75 0.94 5.89; Sc28 -8.62 -2.04 2.16; I29 -8.03 0.53 3.06; I30 -9.03 -4.65 3.05; I31 -2.45 -1.81 2.48; Sc(s) 1.71 -1.01 -0.05; Al(s) -0.47 0.90 -0.13; Sc(s) -8.14 0.83 -0.02; Sc(s) -9.20 -4.78 -0.03; Al(s) -8.69 -1.97 -0.43; Sc(s) -3.71 -2.89 -0.06; Al(s) -0.92 -2.04 -0.14"}}, "notes": ["Whatever has over nine atoms other than H is in a wider cell than the rest. Each energy is taken against its own cell's clean slab."], "run_times": ["a search for a fragment's poses with the learned potential PET-MAD (139 atoms): 1,312 s on 16 vCPUs (AMD EPYC).", "a search for a step's saddles with the learned potential PET-MAD (143 atoms): 2,801 s on 16 vCPUs (AMD EPYC).", "rev-vdW-DF2 search for a saddle and its ends in our DFT code, with the learned potential PET-MAD choosing the steps, 2 runs (143 atoms): 680 to 1,415 s each on 16 vCPUs (AMD EPYC).", "rev-vdW-DF2 relaxation of a slab in our DFT code (112 atoms): 53 s on 16 vCPUs (AMD EPYC).", "rev-vdW-DF2 single point on a slab in our DFT code, with a search for lower electronic states, 3 runs (112 to 143 atoms): 47 to 405 s each on 16 vCPUs (AMD EPYC).", "r²SCAN+rVV10 single point on a slab in our DFT code, with a search for lower electronic states, 2 runs (112 to 143 atoms): 153 to 156 s each on 16 vCPUs (AMD EPYC).", "optB88-vdW single point on a slab in our DFT code, with a search for lower electronic states, 2 runs (112 to 143 atoms): 37 to 53 s each on 16 vCPUs (AMD EPYC).", "RPBE single point on a slab in our DFT code, with a search for lower electronic states, 2 runs (112 to 143 atoms): 37 to 48 s each on 16 vCPUs (AMD EPYC).", "searches for saddles and their ends with a learned potential, and not DFT (143 atoms): 31 s on one shared H100.", "rev-vdW-DF2 force constants of an adsorbate by finite differences in our DFT code, 6 runs (143 atoms): 703 to 1,608 s each on 16 vCPUs (AMD EPYC, Intel Xeon)."]}